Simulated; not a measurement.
{"formula": "CdCr2S4", "space_group": "Fd-3m", "property": "relaxed structure and ground state", "method": {"name": "RPBE", "program": "dft", "in_general": "The crystal is relaxed with density functional theory in a plane-wave PAW code, using RPBE, a GGA functional, with spin. DFT starts from a learned potential's guess (PET-MAD or PET-OMat) where that lies near the starting structure, and from the starting structure too where the guess goes far. A few collinear magnetic orders are tried wherever a moment survives, and the relaxation keeps the starting symmetry unless such an order lowers it. All this is at 0 K, for perfectly ordered crystals, without zero-point energy, spin–orbit coupling, a Hubbard U or long-range dispersion forces."}, "structure": {"origin_choice": 2, "cell": {"a": 10.43}, "sites": [["Cd", "8a", 0.125, 0.125, 0.125], ["Cr", "16d", 0.5, 0.5, 0.5], ["S", "32e", 0.2662, 0.2662, 0.2662]], "relaxed_in": "RPBE", "starting_structure": "a measured one from the Crystallography Open Database", "before_relaxation": {"space_group": "Fd-3m", "origin_choice": 2, "cell": {"a": 10.217}, "sites": [["Cd", "8a", 0.125, 0.125, 0.125], ["Cr", "16d", 0.5, 0.5, 0.5], ["S", "32e", 0.2643, 0.2643, 0.2643]]}}, "values": {"volume_Å3_per_atom": 20.26, "density_g_per_cm3": 4.03, "formation_energy_eV_per_atom": -0.688, "band_gap_eV": 0.74, "least_direct_gap_eV": 1.06, "magnetic_order": "ferromagnetic", "net_spin_moment_μB_per_formula_unit": 6.0, "largest_atomic_spin_moment_μB": 2.78}, "measured": ["Measured at an unlisted temperature: a = 10.217 Å (Physik (Berlin) 180, 244, 1992; COD 1541138). The relaxed volume is 6.4% larger. In the measured cell, the relaxed fractional coordinates put every atom within 0.04 Å of its measured place."], "notes_on_the_results": {"notes": ["Relaxed CdCr₂S₄: space group Fd-3m, 14 atoms in the primitive cell, 20.26 Å³ per atom, 4.03 g/cm³", "Neighbours: Cd has 4 S at 2.55 Å [CdS₄ tetrahedron]. Cr has 6 S at 2.45 Å [CrS₆ octahedron, angles 82 to 98°]. S has 3 Cr at 2.45 Å and 1 Cd at 2.55 Å. The shortest Cr–Cr distance is 3.69 Å.", "Formation energy: −0.688 eV per atom, from hcp Cd (space group P6_3/mmc), antiferromagnetic bcc Cr (space group Im-3m) and orthorhombic S₈ (space group Fddd).", "Magnetism: ferromagnetic, with a net moment of 6.00 μB per formula unit (μ₀M = 0.493 T). The moments within atomic spheres, whose radii are about 0.4 of each atom's shortest bond and so grow with it, are Cr 2.78, S −0.08 μB.", "This is the lowest state found from six collinear starts. On the structure relaxed from parallel spins, rougher runs with fewer k-points give the states these energies in meV per Cr, by the share of Cr–Cr pairs that are opposed: parallel, 0; 1/4 at 3.69 Å and half at 6.39 Å, +12.7; 1/3 at 3.69 Å and 2/3 at 6.39 Å, +15.8; 2/3 at 3.69 Å and 1/3 at 6.39 Å, +41. With each relaxed and with the full k-points, the best other state lies 11.9 meV per Cr higher. The gap depends on that small lead: on the k-points of the final runs in RPBE, the opposed order at +11.9 meV per Cr has a gap about 0.5 eV wider than this one's. The list leaves out further states, from +50 up.", "Band gap (RPBE): 0.74 eV, from the top of the valence bands at a point near k = (0.56, 0.56, 0) in the majority spin to the bottom of the conduction bands at Γ in the other. The least direct gap within one spin is 1.06 eV, at Γ. Here k is in the reciprocal axes of the conventional cell."]}, "run_times": {"this_calculation": ["RPBE single point, 9 runs: from 6 s (14 atoms, 4×4×4 k-mesh, light settings) to 52 s (28 atoms, 32 k-points, spin-polarised, light settings) on 4 vCPUs, summing to 3.9 min.", "RPBE single point (28 atoms, 64 k-points, spin-polarised): 29 s on 16 vCPUs (AMD EPYC).", "RPBE relaxation (14 atoms, 4×4×4 k-mesh, spin-polarised, 5 steps): 31 s on 4 vCPUs (Intel Xeon).", "RPBE relaxation (28 atoms, 25 k-points, spin-polarised, 4 steps): 71 s on 16 vCPUs (Intel Xeon).", "RPBE single point with band energies, 3 runs (14 atoms, 128 k-points, spin-polarised): from 27 s (bands at 14 k-points) to 46 s (bands at 32 k-points) on 4 vCPUs (AMD EPYC), summing to 1.7 min.", "Together these used 51 vCPU-minutes."]}}